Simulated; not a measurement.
{"formula": "Ba4SeCl6", "space_group": "Imm2", "property": "relaxed structure and formation energy", "method": {"name": "r²SCAN+rVV10", "program": "dft"}, "notes": ["A learned potential took the relaxation's first steps, and DFT finished it. No distortion of lower symmetry was looked for, except any that an order of spins or orbitals brings, so the crystal may be unstable against one.", "The hull is built from a list of measured and predicted phases of these elements, in the same method. Most of those were relaxed by a learned potential and then loosely by DFT, which in a few left the potential's cell as it was.", "A label such as Ba1 counts that element's sites, in the structure's order.", "The formation energy is relative to bcc Ba, trigonal Se and Cl₂ molecules.", "Our list of phases has no other structure of this formula, so none was compared.", "The gap of a halide in r²SCAN+rVV10 is typically 25 to 35% too narrow, by our tests."], "values": {"formation_energy_eV_per_atom": -2.861, "energy_above_hull_meV_per_atom": 53, "cohesive_energy_eV_per_atom": 4.63, "band_gap_eV": 2.96, "gap_is_direct": true, "least_direct_gap_eV": 2.96, "density_g_per_cm3": 4.18, "volume_Å3_per_atom": 30.38, "magnetic_order": "none", "dimensions_of_bonding": 3, "is_polar": true, "nearest_neighbours_Å": {"Ba–Cl": 3.03, "Ba–Se": 3.13}, "neighbours": {"Ba1": "1 Se at 3.13 Å and 6 Cl (2 at 3.13 and 4 at 3.14 Å)", "Ba2": "6 Cl (2 at 3.04 and 4 at 3.41 Å) and 2 Se at 3.17 Å", "Ba3": "8 Cl at 3.03 to 3.41 Å and 1 Se at 3.36 Å", "Se": "5 Ba (1 at 3.13, 2 at 3.17 and 2 at 3.36 Å)", "Cl1": "5 Ba (1 at 3.13, 2 at 3.35 and 2 at 3.41 Å)", "Cl2": "4 Ba (2 at 3.03, 1 at 3.04 and 1 at 3.13 Å)", "Cl3": "5 Ba (2 at 3.14, 1 at 3.40 and 2 at 3.41 Å)"}, "lowest_mixture_of_other_formulas": [{"formula": "BaCl2", "space_group": "Pnma", "share_of_atoms": 0.818, "formation_energy_eV_per_atom": -3.03, "structure_is_from": "the Materials Project"}, {"formula": "BaSe", "space_group": "Fm-3m", "share_of_atoms": 0.182, "formation_energy_eV_per_atom": -2.395, "structure_is_from": "the Materials Project"}], "energy_above_that_mixture_meV_per_atom": 53}, "structure": {"cell": {"a": 4.662, "b": 14.936, "c": 9.596}, "sites": [["Ba", "2a", 0, 0, 0], ["Ba", "2b", 0, 0.5, 0.0497], ["Ba", "4d", 0, 0.2224, 0.2756], ["Se", "2a", 0, 0, 0.3262], ["Cl", "4d", 0, 0.1194, 0.7314], ["Cl", "4d", 0, 0.3026, 0.974], ["Cl", "4d", 0, 0.3636, 0.553]], "relaxed_in": "r²SCAN+rVV10", "before_relaxation": {"source": "a calculated one from the Open Quantum Materials Database", "space_group": "Imm2", "cell": {"a": 4.65, "b": 15.258, "c": 9.793}, "sites": [["Ba", "2a", 0, 0, 0], ["Ba", "2b", 0, 0.5, 0.0443], ["Ba", "4d", 0, 0.2218, 0.2734], ["Se", "2a", 0, 0, 0.3231], ["Cl", "4d", 0, 0.1183, 0.7344], ["Cl", "4d", 0, 0.3035, 0.9731], ["Cl", "4d", 0, 0.3637, 0.5547]]}}, "notes_on_the_results": {"notes": ["Through its 1 Se and 6 Cl, Ba1 shares faces with 2 Ba, edges with 8 Ba, and corners with 6 Ba. Through its 2 Se and 6 Cl, Ba2 shares faces with 4 Ba, edges with 6 Ba, and corners with 6 Ba. Through its 1 Se and 8 Cl, Ba3 shares faces with 4 Ba, edges with 8 Ba, and corners with 5 Ba.", "No moments survive from a start with parallel spins.", "The band gap is direct, at the zone-boundary point k = (0, 1, 0). The valence bands are as high at Γ, to within 0.01 eV. Here k is in the reciprocal axes of the conventional cell."], "on_the_method": {"known_error": "On compounds with a large volume per atom in our tests, it missed measured formation enthalpies by 0.06 eV per atom and volumes by 1.7% on average. Its competing phases and elements may have used any of our builds. Put on one zero, their energies agreed within 0.13 meV per atom in nine of ten, but about one magnetic run in fifty ended in another state."}}, "run_times": {"relaxation_and_ground_state": ["The learned potential PET-MAD, first guess at the structure, which DFT may not use (11 atoms): 10 s on 4 vCPUs (Intel Xeon).", "r²SCAN+rVV10 single point, 2 runs (11 atoms): 26 s (45 k-points, spin-polarised) and 30 s (135 k-points) on 4 vCPUs (Intel Xeon).", "r²SCAN+rVV10 relaxation (11 atoms, 45 k-points, 6 steps): 13 s on 16 vCPUs (Intel Xeon).", "r²SCAN+rVV10 single point with band energies (11 atoms, 45 k-points, bands at 46 k-points): 10 s on 16 vCPUs (Intel Xeon).", "r²SCAN+rVV10 single point with band energies (11 atoms, 45 k-points, bands at 8 k-points): 17 s on 4 vCPUs (Intel Xeon).", "Together these used 12 vCPU-minutes."]}}